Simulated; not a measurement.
{"formula": "FeNi6Pt", "space_group": "P4/mmm", "property": "band gap", "method": {"name": "HSE06, without phonons or spin–orbit coupling", "program": "dft", "known_error": "In our tests HSE06 closed several narrow gaps, of up to 0.3 eV, and an optical one of 0.75 eV. A zero can also be false where the real crystal has a lower symmetry."}, "notes": ["The remaining notes are on the crystal's structure and ground state.", "r²SCAN puts the magnetic metals Cr, Fe and Co too low in energy beside many of their compounds, so one that has been made can seem unstable, most of all where that element is among its competing phases.", "r²SCAN can give a metal moments that are too large, or that the real one lacks, and can choose the wrong order."], "values": {"band_gap_eV": 0.0}, "structure": {"cell": {"a": 5.075, "c": 3.536}, "sites": [["Fe", "1a", 0, 0, 0], ["Ni", "2f", 0, 0.5, 0], ["Ni", "4k", 0.2429, 0.2429, 0.5], ["Pt", "1c", 0.5, 0.5, 0]], "relaxed_in": "r²SCAN", "starting_structure": "a calculated one from the Alexandria database"}, "ground_state": {"method": "r²SCAN", "program": "dft", "energy_above_hull_meV_per_atom": 37, "band_gap_eV": 0.0, "band_gap_with_spin_orbit_eV": 0.0, "magnetic_order": "ferromagnetic"}, "notes_on_the_results": {"notes": ["Neither spin has a gap at the Fermi level in HSE06."]}, "run_times": {"this_property": ["HSE06 single point with band energies (8 atoms, 250 k-points, bands at 10 k-points, spin-polarised): 47 s on 16 vCPUs (AMD EPYC).", "HSE06 single point (8 atoms, 250 k-points, spin-polarised): 3.1 min on 16 vCPUs (AMD EPYC).", "Together these used 62 vCPU-minutes."]}}